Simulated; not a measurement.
{"step": "CH3CH(CH3)OH* → CH3CH(CH2)OH* + H*", "covered_by": "PF3*, 3 in the cell, or 2.9 a nm²", "face": "Ru(0001)", "about": "Part of a network of reactions for the thermal atomic layer deposition of Ru on itself. The slab was cut from the crystal at rev-vdW-DF2's lattice (a = 2.711, c = 4.276 Å), and is 6.4 Å thick, with its lowest 50% of atoms held. In rev-vdW-DF2's tests of this slab with Cl, CO and an adatom, a finer k-mesh than the energies' moved an energy of adsorption by up to 0.01 eV (0.5%), a wider cell (where the site was the same) by 0.01 eV (0.6%), and more held layers by 0.07 eV (3.3%), where the percentages are of those energies' mean size.", "method": "Plane-wave PAW DFT in our DFT code. rev-vdW-DF2 made the structures and vibrations, from starts that learned potentials proposed, and r²SCAN+rVV10, optB88-vdW and RPBE are single points on those structures. optB88-vdW is close kin to rev-vdW-DF2, so their agreement shows little. RPBE has no dispersion, so it binds large fragments too weakly, to the slab and to each other. A star marks what is adsorbed. Energies are electronic, with no zero-point energy unless they say so. PET-MAD ran with D3 dispersion. The slab is Ru64, with its lowest 32 atoms held, in a cell of 1.02 nm² by 25 Å, with a dipole correction. Its k-mesh is 2×2 shifted for structures and 3×3 shifted for energies, which are extrapolated from a Gaussian smearing of 0.2 eV. Each energy had a search for lower electronic states. rev-vdW-DF2's also tested for a magnet, and the other methods have spin only where it found one. In a bond or a structure the slab's atoms are marked (s) and the layer's (l), and z is from the slab's highest atom under the layer alone. Atoms count as bonded within 1.22 times the sum of their covalent radii plus 0.1 Å, and hollows of different stacking aren't told apart. Wavenumbers are with the slab held still, so by the reduced mass the stretch of a bond to one of its atoms is too low, by up to about half where that atom is much the lighter. The layer is held still too, so the stretch of a heavy atom's bond to one of its light atoms can be several times too low. The layer's copies are spectators, and whatever the equation names is added to them. Every structure has that same count, which stay whole on the slab but are arranged anew, and its energy is taken against the layer alone, as its own search arranged it, which needn't be the lowest way. What is added can squeeze the spectators into the rest of a small cell, which can cost more than on a wide face at this coverage. Only a metal atom that is added, bare or in a complex, may bond to spectators, and not if one of its ligands is their like. Any other bond to one counts as another species, and so as another step. Whether such a layer would form, or last at a process's temperature, isn't tested here. Each reactant and product is at its lowest found, in a cell of its own with the whole layer.", "the_layer_alone_in_rev-vdW-DF2": {"copies_by_their_bonds": {"P to 1 Ru": 3}}, "search": "The learned potential PET-MAD began 18 scans and 40 guesses with the bonds half made, tried tops in 64 further arrangements of the spectators, and refined the lowest. DFT tried 3 of its lowest paths, and a lower one may exist. Moves between sites, of the spectators too, are taken to be faster than the step.", "known_errors": ["Against 15 barriers of small molecules on Ru, Rh, Ir and NiAl, derived from measurements (three are those of functionals that match molecular beams, one of them RPBE), the mean absolute error was 0.41 eV (46% of the mean size) in rev-vdW-DF2, 0.50 (55%) in r²SCAN+rVV10, 0.35 (39%) in optB88-vdW and 0.16 (18%) in RPBE. On average rev-vdW-DF2 put the 7 from the gas 0.56 eV (77%) too low, the 5 splittings on the surface 0.29 eV (31%) too low and the 3 recombinations 0.28 eV (22%) too high. In rev-vdW-DF2, 29 differences between them of over 0.2 eV (0.87 on average) were 58% off, and 86% had the right sign. So rev-vdW-DF2 missed our pass mark (0.2 eV and 25%, with differences under 50% off and 85% right in sign). RPBE met it. Trends between faces are barely tested. No measured case had a halogen, a precursor or a large ligand, or was on Mo or a silicide.", "That check is of clean faces. Among spectators only two values were checked, water's binding among O on Ru and CO's barrier to burning among O on Rh (with 0.44 of a layer, against the measured 0.5), and the mean absolute error was 0.18 eV (20% of the mean size) in rev-vdW-DF2, 0.33 (37%) in r²SCAN+rVV10, 0.18 (21%) in optB88-vdW and 0.27 (30%) in RPBE. These are too few for a pass.", "A lower arrangement may exist. A fragment that is no step's reactant has seldom had such a start.", "Of 161 random states and tops on covered faces, a search twice as long from another seed found one lower by over 0.1 eV for 29 (18%), by 1.12 eV at most, and only a higher one for 25. It found one for 1 of the 2 that had none.", "In 14 random cases with no spin in the narrower cells, VASP's r²SCAN+rVV10 gave the saddles' heights over their two ends within 0.008 eV of this program's on average (1.0% of their mean size), and 0.04 eV at worst."], "outcome": "The top is a saddle that was converged on DFT's forces, with a negative curvature along its mode. DFT relaxations from its two sides gave the structures before and after it. Those could stop at 0.05 eV/Å, so either may be a shelf and no true minimum.", "top_above_the_reactants_eV": {"covered": {"rev-vdW-DF2": 0.58, "r²SCAN+rVV10": 0.51, "optB88-vdW": 0.7, "RPBE": 0.97, "range": "0.46 eV, 67% of their mean size (0.19 eV without RPBE)"}, "clean": {"rev-vdW-DF2": 0.6, "r²SCAN+rVV10": 0.57, "optB88-vdW": 0.71, "RPBE": 0.86}}, "top_above_the_free_molecule_eV": {"covered": {"rev-vdW-DF2": -0.51, "r²SCAN+rVV10": -0.73, "optB88-vdW": -0.52, "RPBE": 0.94, "range": "1.67 eV, 247% of their mean size (0.22 eV without RPBE)", "signs": "differ, but only by RPBE's"}, "clean": {"rev-vdW-DF2": -0.31, "r²SCAN+rVV10": -0.54, "optB88-vdW": -0.25, "RPBE": 0.84}}, "rise_of_the_top_from_the_clean_face_eV": {"rev-vdW-DF2": -0.2, "r²SCAN+rVV10": -0.2, "optB88-vdW": -0.27, "RPBE": 0.1, "range": "0.37 eV, 192% of their mean size (0.07 eV without RPBE)", "signs": "differ, but only by RPBE's"}, "rates": {"about": "By transition-state theory, at kT/h over the highest in free energy of the top and the two sides, with no tunnelling, diffusion or count of equivalent paths. Where two fragments meet, a constant is per site, and is to be multiplied by both coverages. The adsorbate's atoms vibrate harmonically on a rigid slab, with imaginary modes and those under 50 cm⁻¹ raised to that, which understates the entropy of what is loosely bound. They leave out the layer's own vibrations and the entropy of its arrangements. The products apart have no energy here, so no rise to them is counted.", "°C": [200, 300, 400], "forward": {"rev-vdW-DF2_zero_point_change_to_the_top_eV": -0.14, "rev-vdW-DF2_prefactor_over_the_top_at_300_°C_per_s": "6.2e+11", "log10_rate_constant_per_s": {"rev-vdW-DF2": [7.1, 7.9, 8.5], "r²SCAN+rVV10": [7.9, 8.6, 9.1], "optB88-vdW": [5.8, 6.9, 7.6], "RPBE": [2.9, 4.5, 5.6], "range": [5.0, 4.1, 3.5], "range_without_RPBE": [2.1, 1.7, 1.5]}}, "from_the_gas": {"about": "Of an ideal gas that is trapped at every collision, and then either leaves or takes this step, on 15 sites a nm². It assumes a free way to where the path begins, which may be a ready hole in the layer, so the real chance may be orders of magnitude lower.", "collisions_per_site_and_s_at_10_Pa": [10000.0, 9500.0, 8700.0], "log10_chance_per_collision_if_the_way_in_is_free": {"rev-vdW-DF2": [0.0, -0.1, -0.5], "r²SCAN+rVV10": [0.0, 0.0, 0.0], "optB88-vdW": [0.0, -0.1, -0.4], "RPBE": [-14.1, -12.4, -11.2], "range": [14.1, 12.4, 11.2], "range_without_RPBE": [0.0, 0.1, 0.5]}}}, "in_rev-vdW-DF2": {"apart": {"CH3CH(CH3)OH*": "O to 1 Ru", "H*": "H to 3 Ru"}, "along_the_path": {"before": {"eV_against_the_top_on_the_structures_mesh": -0.57, "parting_C7–H8_Å": 1.11, "bonded": "O to 1 Ru"}, "top": {"eV_against_the_top_on_the_structures_mesh": 0.0, "parting_C7–H8_Å": 1.54, "bonded": "C to 1 Ru; H to 1 Ru; O to 1 Ru"}, "after": {"eV_against_the_top_on_the_structures_mesh": -0.66, "parting_C7–H8_Å": 2.71, "bonded": "C to 1 Ru; H to 3 Ru; O to 1 Ru"}}, "at_the_top": {"bonds_to_the_slab_Å": {"C7–Ru(s)": [2.3], "H8–Ru(s)": [1.69], "O11–Ru(s)": [2.21]}, "own_bonds_Å": {"C1–C5": 1.52, "C5–C7": 1.51, "C5–O11": 1.47}, "bader_charge_e": -0.02, "bader_charges_e": {"C1": 0.02, "C5": 0.43, "C7": -0.16, "O11": -1.05}, "work_function_eV": {"the_layer_alone": 5.68, "with_it": 4.91}, "wavenumbers_cm-1": "947i 62 102 150 157 203 240 262 363 430 467 525 548 720 809 902 965 1024 1077 1108 1154 1232 1294 1335 1361 1385 1438 1441 1755 2782 2947 2950 2989 3017 3030 3556", "to_the_nearest_spectators_Å": ["H12–F(l) 2.32", "H6–F(l) 2.55", "O11–P(l) 3.16"], "structure_Å": "C1 0.00 0.00 4.25; H2 0.01 -0.99 4.74; H3 -0.93 0.51 4.56; H4 0.86 0.58 4.61; C5 0.06 -0.18 2.75; H6 -0.82 -0.78 2.40; C7 1.33 -0.82 2.26; H8 0.97 -1.94 1.27; H9 1.57 -1.68 2.90; H10 2.19 -0.13 2.34; O11 -0.05 1.15 2.12; H12 -0.86 1.59 2.45; Ru(s) 1.43 -0.97 -0.03; Ru(s) 0.05 1.36 -0.08; F(l) -2.63 3.01 2.95; F(l) -3.16 -0.03 3.07; P(l) 1.75 3.74 2.18"}}, "doubts": ["The barrier to getting through the layer from the gas has no estimate here, and may be what limits this step."], "run_times": ["a search for a fragment's layers with the learned potential PET-MAD (96 atoms): 1,696 s on 16 vCPUs (AMD EPYC).", "anneals by molecular dynamics, and relaxations with a learned potential, and not DFT (76 atoms): 89 s on one shared H100.", "relaxations with a learned potential, and not DFT (76 atoms): 2 s on one shared H100.", "rev-vdW-DF2 relaxation of a slab in our DFT code, 4 runs (76 atoms): 71 to 138 s each on 16 vCPUs (AMD EPYC).", "rev-vdW-DF2 single point on a slab in our DFT code, with a search for lower electronic states, 4 runs (76 to 88 atoms): 37 to 569 s each on 16 vCPUs (AMD EPYC, Intel Xeon).", "a search for a fragment's poses with the learned potential PET-MAD (76 atoms): 499 s on 16 vCPUs (AMD EPYC).", "a search for a step's saddles with the learned potential PET-MAD, 2 runs (76 to 88 atoms): 491 to 1,444 s each on 16 vCPUs (AMD EPYC, Intel Xeon).", "a search for a fragment's poses among spectators with the learned potential PET-MAD (88 atoms): 333 s on 16 vCPUs (AMD EPYC).", "rev-vdW-DF2 search for a saddle and its ends in our DFT code, with the learned potential PET-MAD choosing the steps (88 atoms): 1,270 s on 16 vCPUs (Intel Xeon).", "r²SCAN+rVV10 single point on a slab in our DFT code, with a search for lower electronic states, 2 runs (76 to 88 atoms): 176 to 229 s each on 16 vCPUs (AMD EPYC).", "optB88-vdW single point on a slab in our DFT code, with a search for lower electronic states, 2 runs (76 to 88 atoms): 54 to 62 s each on 16 vCPUs (AMD EPYC).", "RPBE single point on a slab in our DFT code, with a search for lower electronic states, 2 runs (76 to 88 atoms): 43 to 109 s each on 16 vCPUs (AMD EPYC, Intel Xeon).", "rev-vdW-DF2 force constants of an adsorbate by finite differences in our DFT code, 2 runs (88 atoms): 830 to 1,493 s each on 16 vCPUs (AMD EPYC, Intel Xeon)."]}